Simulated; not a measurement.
{"fragment": "Rh(PF3)", "formula": "RhPF3", "covered_by": "Al(CH3)*, 4 in the cell, or 4.0 a nm²", "face": "RhAl(110)", "about": "Part of a network of reactions for the thermal atomic layer deposition of RhAl on itself. The slab was cut from the crystal at rev-vdW-DF2's lattice (a = 2.990 Å), and is 6.4 Å thick, with its lowest 50% of atoms held and Al and Rh outermost. In rev-vdW-DF2 it had the lowest surface energy of 8 endings of 5 low-index faces that aren't polar, each in its smallest cell, at chemical potentials midway between those of the film's equilibria with its two neighbouring solids. In rev-vdW-DF2's tests of this slab with Cl, CO and an adatom, a finer k-mesh than the energies' moved an energy of adsorption by up to 0.04 eV (2.3%), a wider cell (where the site was the same) by 0.009 eV (0.5%), and more held layers by 0.06 eV (3.7%), where the percentages are of those energies' mean size.", "method": "Plane-wave PAW DFT in our DFT code. rev-vdW-DF2 made the structures and vibrations, from starts that learned potentials proposed, and r²SCAN+rVV10, optB88-vdW and RPBE are single points on those structures. optB88-vdW is close kin to rev-vdW-DF2, so their agreement shows little. RPBE has no dispersion, so it binds large fragments too weakly, to the slab and to each other. A star marks what is adsorbed. Energies are electronic, with no zero-point energy unless they say so. PET-MAD ran with D3 dispersion. The slab is Al32Rh32, with its lowest 32 atoms held, in a cell of 1.01 nm² by 25 Å, with a dipole correction. Its k-mesh is 2×2 shifted for structures and 3×3 for energies, which are extrapolated from a Gaussian smearing of 0.2 eV. Each energy had a search for lower electronic states. rev-vdW-DF2's also tested for a magnet, and the other methods have spin only where it found one. In a bond or a structure the slab's atoms are marked (s) and the layer's (l), and z is from the slab's highest atom under the layer alone. Atoms count as bonded within 1.22 times the sum of their covalent radii plus 0.1 Å, and hollows of different stacking aren't told apart. Wavenumbers are with the slab held still, so by the reduced mass the stretch of a bond to one of its atoms is too low, by up to about half where that atom is much the lighter. The layer is held still too, so the stretch of a heavy atom's bond to one of its light atoms can be several times too low. The layer's copies are spectators, and whatever the equation names is added to them. Every structure has that same count, which stay whole on the slab but are arranged anew, and its energy is taken against the layer alone, as its own search arranged it, which needn't be the lowest way. What is added can squeeze the spectators into the rest of a small cell, which can cost more than on a wide face at this coverage. Only a metal atom that is added, bare or in a complex, may bond to spectators, and not if one of its ligands is their like. Any other bond to one counts as another species, and so as another step. Whether such a layer would form, or last at a process's temperature, isn't tested here.", "the_layer_alone_in_rev-vdW-DF2": {"copies_by_their_bonds": {"Al to 2 Al and 2 Rh": 4}}, "known_errors": ["Against 9 binding energies of H, O and small molecules on Ru, Rh and Ir, derived from measurements, the mean absolute error was 0.33 eV (29% of the mean size) in rev-vdW-DF2, 0.49 (43%) in r²SCAN+rVV10, 0.33 (29%) in optB88-vdW and 0.29 (25%) in RPBE. In rev-vdW-DF2, all of them were too strong. RPBE's error is mostly that of NH₃ and two alkanes, which it binds too weakly or not at all. In rev-vdW-DF2, 7 differences between them of over 0.2 eV (0.61 on average) were 25% off, and 100% had the right sign. So rev-vdW-DF2 missed our pass mark (0.2 eV and 25%, with differences under 50% off and 85% right in sign). Trends between faces are barely tested. No measured case had a halogen, a precursor or a large ligand, or was on Mo or a compound.", "In all 26 whole reactions that were checked against tabulated enthalpies (of metal halides, carbonyls and RuO₄), all four methods put the way from the gaseous precursor to the film too far uphill, by a mean 1.6 to 1.9 eV a molecule (47% to 57% of the mean size). Their spread doesn't show this error, and how it's shared among the steps is unknown.", "That check is of clean faces. Among spectators only two values were checked, water's binding among O on Ru and CO's barrier to burning among O on Rh (with 0.44 of a layer, against the measured 0.5), and the mean absolute error was 0.18 eV (20% of the mean size) in rev-vdW-DF2, 0.33 (37%) in r²SCAN+rVV10, 0.18 (21%) in optB88-vdW and 0.27 (30%) in RPBE. These are too few for a pass.", "A lower arrangement may exist. A fragment that is no step's reactant has seldom had such a start.", "Of 161 random states and tops on covered faces, a search twice as long from another seed found one lower by over 0.1 eV for 29 (18%), by 1.12 eV at most, and only a higher one for 25. It found one for 1 of the 2 that had none.", "In 14 random cases with no spin in the narrower cells, VASP's r²SCAN+rVV10 gave the saddles' heights over their two ends within 0.008 eV of this program's on average (1.0% of their mean size), and 0.04 eV at worst."], "search": "The learned potential PET-MAD relaxed 72 starts, and then 32 changes to the lowest. Some were set aside, as it bonded to a spectator (7 starts); it broke up (1 start). Another learned potential relaxed the lowest again. DFT relaxed 5 of the proposed structures.", "reaction": "Rh(solid) + 3 HF(g) + PH3(g) → Rh(PF3)* + 3 H2(g)", "its_energy_eV": {"covered": {"rev-vdW-DF2": -3.43, "r²SCAN+rVV10": -3.75, "optB88-vdW": -3.65, "RPBE": -2.44, "range": "1.31 eV, 39% of their mean size (0.32 eV without RPBE)", "signs": "agree"}, "clean": {"rev-vdW-DF2": -2.15, "r²SCAN+rVV10": -2.46, "optB88-vdW": -2.39, "RPBE": -1.52}}, "rise_from_the_clean_face_eV": {"rev-vdW-DF2": -1.28, "r²SCAN+rVV10": -1.29, "optB88-vdW": -1.26, "RPBE": -0.92, "range": "0.37 eV, 31% of their mean size (0.03 eV without RPBE)", "signs": "agree"}, "in_rev-vdW-DF2": {"bonded": "Rh to 2 Al and 2 Rh; Rh to a spectator's Al (×3)", "bonded_on_the_clean_face": "Rh to 2 Al and 2 Rh", "bonds_to_the_slab_Å": {"Rh1–Al(s)": [2.52, 2.55], "Rh1–Rh(s)": [2.92, 3.0]}, "own_bonds_Å": {"Rh1–P3": 2.17, "F2–P3": 1.59, "P3–F4": 1.59, "P3–F5": 1.59}, "bader_charge_e": -1.91, "bader_charges_e": {"Rh1": -1.85, "F2": -0.8, "P3": 2.33, "F4": -0.8, "F5": -0.8}, "work_function_eV": {"the_layer_alone": 4.25, "with_it": 4.99}, "wavenumbers_cm-1": "38 61 84 116 131 148 191 203 280 342 359 496 784 799 809", "to_the_nearest_spectators_Å": ["Rh1–Al(l) 2.50", "Rh1–Al(l) 2.55", "Rh1–Al(l) 2.58"], "structure_Å": "Rh1 0.00 0.00 1.86; F2 -0.50 1.38 4.75; P3 -0.20 0.00 4.02; F4 -1.31 -0.88 4.73; F5 0.98 -0.43 4.99; Al(s) -0.89 -1.20 -0.17; Al(s) 0.85 1.39 -0.11; Rh(s) -1.73 1.30 -0.21; Rh(s) 1.77 -1.17 -0.14; Al(l) 0.69 -2.41 1.91; Al(l) -2.51 0.43 1.95; Al(l) 2.57 0.17 1.89"}, "run_times": ["a search for a fragment's layers with the learned potential PET-MAD (124 atoms): 4,062 s on 16 vCPUs (AMD EPYC).", "anneals by molecular dynamics, and relaxations with a learned potential, and not DFT (84 atoms): 36 s on one shared H100.", "relaxations with a learned potential, and not DFT, 2 runs (84 to 89 atoms): 1 s each on one shared H100.", "rev-vdW-DF2 relaxation of a slab in our DFT code, 10 runs (84 to 89 atoms): 128 to 331 s each on 16 vCPUs (AMD EPYC, Intel Xeon).", "rev-vdW-DF2 single point on a slab in our DFT code, with a search for lower electronic states, 3 runs (84 to 89 atoms): 19 to 257 s each on 16 vCPUs (AMD EPYC).", "a search for a fragment's poses with the learned potential PET-MAD (69 atoms): 346 s on 16 vCPUs (AMD EPYC).", "a search for a fragment's poses among spectators with the learned potential PET-MAD (89 atoms): 537 s on 16 vCPUs (AMD EPYC).", "r²SCAN+rVV10 single point on a slab in our DFT code, with a search for lower electronic states, 2 runs (84 to 89 atoms): 134 to 165 s each on 16 vCPUs (AMD EPYC).", "optB88-vdW single point on a slab in our DFT code, with a search for lower electronic states, 2 runs (84 to 89 atoms): 39 to 108 s each on 16 vCPUs (AMD EPYC, Intel Xeon).", "RPBE single point on a slab in our DFT code, with a search for lower electronic states, 2 runs (84 to 89 atoms): 28 to 38 s each on 16 vCPUs (AMD EPYC).", "rev-vdW-DF2 force constants of an adsorbate by finite differences in our DFT code (89 atoms): 370 s on 16 vCPUs (AMD EPYC)."]}